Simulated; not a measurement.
{"material": "amorphous Si₃₂Ge₁₃Te₅₅", "nominal_atomic_percent": {"Ge": 13.0, "Si": 32.0, "Te": 55.0}, "how_its_cells_were_made": "A learned potential (a NEP) cooled 6 melts of about 100 atoms (starting temperature 1200 K) at 0.7 K/ps, under 0.3 GPa, and another, PET-MAD, annealed them. VASP, in r²SCAN+rVV10 without spin, then relaxed each glass's atoms and volume at 0 K. The melts were cooled under a load, which was chosen to bring six trial glasses near their measured densities. So fast a quench leaves more disorder than a real glass has, and the composition may really crystallise or unmix.", "cell": "Number 5 of 6. One cell's values scatter about the glass's.", "atoms_in_the_cell": {"Ge": 13, "Si": 32, "Te": 55}, "structure": {"method": "A learned potential's quench, last relaxed in r²SCAN+rVV10 by our DFT code.", "cubic_cell_side_angstrom": 14.769, "positions_angstrom": {"Ge": [[6.99, 14.41, 2.02], [8.0, 10.81, 1.62], [2.91, 0.56, 4.21], [14.65, 4.47, 13.48], [1.05, 13.08, 0.15], [9.39, 0.84, 1.88], [12.41, 7.64, 2.38], [5.11, 10.64, 6.32], [1.52, 14.18, 2.41], [2.99, 9.17, 13.57], [3.83, 2.19, 2.2], [12.3, 3.76, 9.85], [8.68, 8.65, 9.19]], "Si": [[9.57, 1.95, 7.52], [12.01, 0.82, 4.98], [4.86, 1.36, 8.61], [11.2, 13.5, 8.63], [6.45, 1.5, 10.32], [4.25, 0.24, 12.93], [5.17, 7.54, 8.54], [11.34, 9.74, 13.94], [8.77, 1.81, 9.76], [5.72, 10.26, 0.96], [0.3, 2.76, 4.29], [11.3, 2.54, 13.07], [4.41, 14.08, 7.43], [13.91, 7.98, 5.9], [11.95, 9.85, 8.5], [5.99, 8.42, 6.51], [12.5, 10.81, 10.56], [11.49, 0.65, 7.28], [5.56, 12.13, 4.44], [6.3, 1.38, 5.25], [11.39, 3.09, 4.54], [4.51, 6.07, 0.29], [2.01, 5.77, 6.76], [13.13, 10.95, 0.23], [4.86, 14.3, 5.13], [5.98, 7.36, 11.68], [10.03, 9.57, 1.18], [14.26, 1.03, 5.56], [3.53, 2.27, 11.95], [2.68, 7.68, 5.6], [1.16, 14.15, 5.49], [13.92, 7.56, 12.49]], "Te": [[5.89, 12.22, 8.27], [7.56, 7.75, 13.63], [9.74, 3.79, 11.29], [10.1, 4.18, 6.49], [5.53, 1.2, 0.17], [14.05, 10.2, 7.12], [0.81, 10.48, 0.75], [6.13, 14.06, 11.55], [0.08, 1.61, 2.03], [9.71, 7.24, 1.94], [8.44, 0.26, 6.0], [13.42, 13.02, 9.75], [14.41, 6.1, 7.55], [7.19, 6.28, 9.64], [11.51, 7.38, 13.08], [8.04, 11.68, 4.08], [3.51, 5.63, 8.81], [4.94, 7.07, 4.63], [0.57, 6.86, 14.5], [5.75, 3.48, 11.71], [13.39, 4.61, 4.08], [9.97, 3.37, 2.45], [2.59, 1.9, 9.66], [6.3, 2.87, 3.21], [9.88, 0.72, 14.0], [3.12, 4.91, 1.94], [2.26, 13.44, 12.63], [11.36, 14.19, 3.02], [1.97, 13.41, 7.76], [6.93, 5.46, 0.3], [8.41, 8.06, 6.56], [5.68, 3.11, 6.97], [9.54, 14.28, 10.42], [7.99, 12.82, 0.02], [13.73, 1.64, 7.98], [13.05, 1.74, 11.48], [4.38, 12.02, 2.23], [12.02, 10.52, 2.54], [13.3, 13.32, 14.18], [0.78, 7.96, 3.95], [0.31, 12.37, 3.92], [14.62, 9.8, 11.55], [3.94, 8.38, 1.29], [2.76, 9.77, 7.05], [1.88, 2.72, 13.78], [5.11, 10.94, 13.42], [10.47, 11.19, 12.08], [12.43, 3.9, 0.11], [11.62, 7.64, 4.95], [10.13, 11.42, 7.62], [11.2, 7.51, 8.85], [3.79, 6.41, 12.6], [2.47, 3.53, 5.41], [14.4, 5.47, 11.04], [5.15, 9.35, 10.35]]}}, "density": {"method": "The volume that VASP's r²SCAN+rVV10 gave after the learned potential's quench.", "known_error": "It was about 4% under the measured density in 32 chalcogenide glasses and films.", "g_per_cm3": 4.57}, "thermal_conductivity": {"method": "Calculated by the harmonic theory of Allen and Feldman, in r²SCAN+rVV10 without spin, by our plane-wave PAW DFT code. That relaxed the cell's atoms again at its volume, to 0.003 eV/Å, and found its force constants by perturbation theory, at 300 eV and Γ. They were interpolated to 4×4×4 wavevectors, with the long-ranged forces of the Born charges. A mode's diffusivity sums its couplings to the others by the heat flux, and we gave that sum's delta function a Gaussian's standard deviation of 0.38 meV, which is four spacings of the lower half of the modes. The modes have Bose–Einstein statistics, and the structure is frozen at every temperature. Anharmonicity, the long free paths of sound waves, any electrons' heat and a film's interfaces are left out.", "known_error": "It usually reads low, and it failed its check on changes. For about 35 chalcogenide glasses and films at room temperature, it gave a median of about 0.75 of the measured value, and 0.6 to 1.15 for eight in ten. Most bulk selenides read about 0.7, as did Ge₂Sb₂Te₅, the best-measured film, while one laboratory's films and two Te-rich glasses mostly read high. It followed the changes among bulk Ge–Ga–Se glasses, but among like tellurides it did worse than assuming none. Other temperatures are unchecked, and many such glasses soften or crystallise below 600 K.", "at_300_k_w_per_m_k": 0.142, "along_x_y_and_z_at_300_k_w_per_m_k": [0.157, 0.126, 0.143], "by_temperature_w_per_m_k": {"100 K": 0.129, "150 K": 0.136, "200 K": 0.139, "250 K": 0.141, "300 K": 0.142, "400 K": 0.143, "500 K": 0.144, "600 K": 0.144}}, "dielectric_response": {"method": "Perturbation theory in r²SCAN+rVV10 by our DFT code, on one shifted k-point, with the ions' part from the harmonic modes at Γ. One soft mode can dominate that part in a cell.", "known_error": "These weren't checked against measurements, and defect levels in a quenched cell's gap can inflate them. In 99 chalcogenide cells the electronic constant was a median 6% above that of a method in VASP, and the static one 9%. In this cell, the program warned that the k-points may be too few for this response.", "electronic_dielectric_constant": 11.6, "static_dielectric_constant": 17.1, "mean_born_charges_e": {"Ge": 1.64, "Si": 1.45, "Te": -1.23}}, "run_times": ["r²SCAN+rVV10 relaxation, perturbation theory with a field and Allen–Feldman sums in our DFT code (100 atoms): 908 s on 16 vCPUs (AMD EPYC)."]}